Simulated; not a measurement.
{"formula": "CaLa5", "space_group": "P-62m", "property": "magnetic ground state among collinear orders", "method": {"name": "r²SCAN", "program": "dft", "known_error": "On metals with no moment on V to Ni or in an f shell in our tests, it told rightly whether a magnet has a net moment or is an antiferromagnet in 4 of 7, gave moments to 7 of 18 that have no magnetic order, and made weak magnets' moments several times too large. Its competing phases and elements may have used any of our builds. Put on one zero, their energies agreed within 0.13 meV per atom in nine of ten, but about one magnetic run in fifty ended in another state."}, "notes": ["The moments are spins alone, and a site's is that within a sphere whose radius is about 0.4 of its atom's shortest bond.", "A label such as La2 counts that element's sites, in the structure's order."], "caution": "Some of these results are doubtful; see the notes after them.", "values": {"magnetic_order": "antiferromagnetic", "kind_of_order_is_decided_in_this_method": true, "net_moment_μB_per_formula_unit": 0.0, "site_moments_μB": {"La2": [0.15, -0.15, 0.02, -0.02]}}, "structure": {"cell": {"a": 6.661, "c": 6.044}, "sites": [["Ca", "1a", 0, 0, 0], ["La", "2c", "1/3", "2/3", 0], ["La", "3g", 0.3452, 0, 0.5]], "relaxed_in": "r²SCAN", "starting_structure": "a calculated one from the Alexandria database"}, "ground_state": {"method": "r²SCAN", "program": "dft", "energy_above_hull_meV_per_atom": 48}, "notes_on_the_results": {"notes": ["By their coarse meshes of k-points, the list's energies can be several meV off.", "Another structure of this formula, one from Alexandria in space group P4/mmm, lies 26 meV per atom below the crystal.", "Spins are opposed in all of the La2–La2 pairs at 6.04 Å and in 2/3 at 6.66 Å. The spins form alternating (101) layers, 4.2 Å apart. Only some starts reach its moments, and DFT often gives such a metal moments that the real one lacks, so this one's may not be real.", "This is the lowest state found from eight collinear starts. The list's distances and energies, per magnetic atom, are from rougher runs with fewer k-points, on the structure relaxed from parallel spins. With the two compared states relaxed and with the full k-points, this state lies 18.6 meV per magnetic atom below parallel spins. The list leaves out further states, from +21 up. The atoms that count as magnetic here are 1/5 of the La.", "In its magnetic order, a distortion strains the crystal by up to 0.3% and shifts atoms by up to 0.07 Å, which is averaged out in the structure that is given."]}}